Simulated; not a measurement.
{"material": "amorphous SiO₂/largely crystalline HfO₂ with an oxide layer of 50% C and 50% Sr", "family": "dipole layers between amorphous silica and largely crystalline hafnia", "design": {"dopant": "C", "codopant": "Sr", "share": 50}, "added_cations_1e14_per_cm2": {"C": 3.63, "Sr": 3.63}, "method": "Learned potentials made this structure. NEP89 quenched the two films, and PET-MAD relaxed them, and then, with every mass set to 25 u, melted the middle of the stack at 5000 K, held it at 3200 K for 4.5 ps, cooled it to 1400 K in 9 ps and then to 100 K, and relaxed it. r²SCAN at 500 eV (PAW, Γ point, dipole correction) then relaxed it for up to 12 steps, towards 0.12 eV/Å. Atoms tagged 0 stayed where the potentials put them, and those tagged 2 moved as one body. The undoped stacks' and crystalline oxides' values were calculated beforehand in the DFT code, with the same PAW files. A threshold shift is the vacuum step of a blank, which is the same stack with a layer of HfO₂, less this stack's. In trials with C alone, no chain of bonds joined the silica to the hafnia in 12 of 16 cells. The shift of such a cell is that of two separate faces with the oxide between them, and not of a bonded gate stack. About half of the carbon was free CO₂.", "check_against_measurements": "This method missed its check: for six elements, differences between mean shifts were 0.32 V off, where 0.25 was allowed and predicting no change gives 0.44. That supports a large change's direction, and not its size. The other quantities are unchecked. No measured shift was compared for C. Measured with Sr alone, in other stacks: the most negative of five caps of unknown dose (Kirsch et al., Applied Physics Letters, 2008), whose shifts were 0.25 to 0.6 V in size (Sivasubramani et al., VLSI Symposium 2007).", "limits": "There is no silicon channel, gate metal or fixed charge, and the layer was put at the interface by hand. The potentials have no explicit long-range electrostatics. PET-MAD's energies favour large dipoles more than r²SCAN's do, so it probably exaggerates differences between layers. The slab's free faces can set its gap. The melt's height is fixed by an assumed volume for each oxide, which the added thickness mostly repeats.", "note": "This is one small glass. Its step scatters from glass to glass by 0.6 to 1.2 V, depending on the layer, so only the mean of many is a prediction. A state's shares are as the DFT code divides it among the atoms, and another division would give other shares.", "zero_of_the_shifts": "The blank only adds HfO₂ to HfO₂, which should shift nothing, yet its vacuum step lies 0.26 ± 0.05 V from that of the stack with no layer, for an unknown cause. So the zero of these shifts is unsure by about that much, and those from the blank were mostly more negative than the measured ones.", "threshold_shift_of_all_cells_V": {"mean": -0.908, "standard_error": 0.102, "cells": 125, "mean_from_the_stack_with_no_layer": -0.639}, "r2SCAN": {"vacuum_step_hafnia_less_silica_eV": 0.013, "slab_gap_eV": 4.012, "highest_filled_state_shares": {"O": 0.96, "Si": 0.0, "Hf": 0.04, "C": 0.0, "Sr": 0.0}, "lowest_empty_state_shares": {"O": 0.71, "Si": 0.22, "Hf": 0.02, "C": 0.02, "Sr": 0.03}, "threshold_shift_V": -1.658, "largest_force_left_eV_per_angstrom": 3.995, "dopants": {"C": {"effective_coordination_number": 2.45, "oxygen_bond_angstrom": 1.229, "share_of_its_oxygens_on_Si": 0.1, "share_of_its_oxygens_on_Hf": 0.2}, "Sr": {"effective_coordination_number": 4.97, "oxygen_bond_angstrom": 2.499, "share_of_its_oxygens_on_Si": 0.33, "share_of_its_oxygens_on_Hf": 0.5}}, "Si_O_Si_bridges": 44, "oxygens_on_one_Si": 8, "O_O_bonds": 0}, "structure_from_the_learned_potentials": {"cell_angstrom": [10.5, 10.5, 29.0], "elements": "O Si Si O O Si Si O O Si O O Si O O O O O Si O O O O O O O O O Si O O Si O O O Si Si O O O Si O O O Si O O Si O O Si Si Si O Si O O O O Si O O Si Si Si O Si Si O O O O O O Hf O Hf Hf O O O O Hf Hf O Hf O O O O O O Hf Hf O O Hf Hf O O Hf O O Hf Hf O O O O Hf Hf O O Hf O O Hf O O O O O Hf O O Hf O Hf O Hf O O O O Hf O O O Hf O O O O Hf C O Sr O Sr Sr O O O O O Sr O C O C O O O C", "tags": "01110100000101101000111101010101000000001111011110100011100101011101100111221122212122111222121122112212222111121121112212121211122222121122112111111111111111111111", "positions_angstrom": [[0.079, 10.281, 7.446], [5.701, 2.075, 14.193], [6.628, 5.788, 10.01], [1.232, 3.661, 9.613], [1.404, 2.57, 7.242], [6.509, 3.687, 8.794], [5.028, 10.358, 6.81], [2.867, 2.865, 5.132], [10.083, 4.404, 7.466], [9.795, 4.608, 5.854], [2.537, 8.238, 8.214], [7.52, 4.381, 9.976], [1.362, 2.436, 5.621], [9.097, 8.92, 11.344], [4.594, 0.488, 10.849], [9.0, 10.304, 5.287], [7.563, 7.102, 9.958], [5.268, 10.115, 8.39], [1.043, 3.939, 8.042], [8.203, 4.44, 5.503], [8.704, 9.074, 8.765], [5.5, 6.095, 11.144], [1.7, 10.343, 14.529], [0.808, 9.179, 9.922], [4.459, 1.349, 6.507], [0.459, 0.122, 12.26], [0.972, 0.906, 5.23], [4.58, 8.41, 10.274], [0.024, 10.211, 5.809], [2.097, 4.921, 11.723], [4.045, 9.175, 6.277], [4.816, 2.116, 11.032], [6.815, 3.069, 7.286], [0.403, 8.743, 5.287], [2.076, 5.134, 7.647], [9.358, 0.05, 8.498], [3.682, 5.298, 7.869], [0.218, 3.483, 5.094], [10.279, 6.094, 5.405], [7.656, 1.917, 5.168], [4.707, 7.451, 11.61], [1.543, 7.171, 14.6], [4.382, 7.325, 15.478], [3.355, 2.778, 10.883], [0.621, 7.326, 6.028], [3.558, 5.07, 9.525], [5.252, 2.28, 12.58], [5.293, 9.811, 9.952], [6.816, 9.669, 10.475], [2.228, 7.192, 5.817], [10.313, 9.978, 10.943], [4.264, 2.882, 5.978], [7.805, 0.562, 6.032], [8.265, 0.832, 7.577], [0.291, 0.309, 13.931], [5.713, 2.604, 9.745], [5.881, 5.239, 8.619], [6.435, 10.212, 6.028], [4.238, 3.925, 7.236], [1.74, 6.486, 11.598], [4.31, 6.599, 7.116], [1.182, 6.737, 10.084], [3.308, 7.849, 6.826], [2.583, 4.108, 10.411], [1.118, 7.899, 8.918], [9.716, 0.659, 9.952], [7.058, 3.302, 5.716], [8.007, 8.633, 10.142], [3.078, 7.331, 11.963], [5.545, 3.432, 5.099], [0.199, 7.421, 7.612], [9.292, 4.156, 12.874], [9.64, 6.846, 20.245], [7.954, 2.593, 16.88], [4.324, 3.651, 22.38], [0.442, 3.654, 23.855], [8.6, 9.396, 18.595], [5.517, 0.07, 16.834], [5.739, 5.406, 21.897], [3.209, 5.401, 22.092], [2.884, 0.15, 23.903], [5.387, 8.231, 12.819], [6.987, 1.9, 23.481], [1.162, 8.196, 20.015], [8.461, 5.401, 22.093], [6.988, 8.9, 23.481], [0.072, 2.952, 18.211], [1.911, 6.453, 19.565], [2.35, 4.214, 18.538], [8.133, 7.15, 23.904], [5.692, 3.654, 23.853], [5.736, 1.904, 21.895], [3.797, 5.33, 19.323], [1.738, 8.899, 23.482], [9.343, 4.014, 20.177], [0.097, 5.722, 17.406], [1.738, 5.4, 23.483], [4.325, 7.151, 22.382], [7.109, 10.156, 15.76], [4.836, 0.802, 14.822], [1.738, 1.9, 23.481], [0.442, 0.154, 23.854], [7.925, 5.274, 18.148], [9.575, 3.651, 22.381], [9.574, 7.153, 22.381], [0.442, 7.156, 23.857], [0.487, 1.905, 21.897], [0.042, 8.707, 18.599], [5.076, 1.874, 17.609], [8.896, 2.073, 18.842], [6.431, 4.009, 16.77], [3.21, 8.9, 22.093], [9.561, 9.861, 14.472], [8.554, 1.118, 15.541], [8.134, 0.15, 23.903], [4.397, 3.666, 20.278], [0.509, 4.783, 19.06], [7.058, 2.708, 19.406], [2.883, 7.148, 23.905], [3.21, 1.903, 22.092], [4.174, 5.564, 13.972], [8.46, 8.902, 22.093], [5.458, 8.838, 19.574], [2.884, 3.65, 23.906], [2.385, 9.715, 19.58], [9.574, 0.152, 22.379], [6.748, 10.302, 18.544], [5.276, 1.957, 19.638], [4.456, 7.15, 20.186], [4.323, 0.152, 22.38], [5.692, 0.155, 23.853], [0.489, 5.406, 21.898], [8.46, 1.902, 22.091], [5.691, 7.154, 23.856], [7.944, 5.865, 19.99], [0.488, 8.904, 21.897], [4.805, 0.104, 20.32], [2.098, 0.029, 17.52], [6.989, 5.4, 23.482], [5.739, 8.904, 21.898], [8.601, 8.066, 16.878], [5.079, 5.034, 17.875], [8.134, 3.65, 23.905], [8.876, 6.188, 16.58], [4.273, 6.441, 14.725], [4.651, 9.066, 17.751], [0.73, 8.875, 16.309], [9.848, 6.744, 14.579], [2.104, 2.42, 16.96], [3.601, 9.97, 13.219], [7.33, 5.376, 15.63], [2.827, 1.357, 19.128], [7.286, 1.806, 14.148], [10.311, 1.722, 14.575], [7.256, 7.791, 19.535], [7.624, 8.381, 14.137], [7.863, 5.975, 12.677], [0.495, 6.893, 14.011], [9.255, 0.427, 17.399], [8.579, 5.057, 12.782], [0.486, 6.791, 12.655], [9.163, 0.322, 20.014], [5.413, 3.329, 15.175], [2.441, 0.224, 18.741]]}, "structure_after_r2SCAN": {"cell_angstrom": [10.5, 10.5, 29.0], "elements": "O Si Si O O Si Si O O Si O O Si O O O O O Si O O O O O O O O O Si O O Si O O O Si Si O O O Si O O O Si O O Si O O Si Si Si O Si O O O O Si O O Si Si Si O Si Si O O O O O O Hf O Hf Hf O O O O Hf Hf O Hf O O O O O O Hf Hf O O Hf Hf O O Hf O O Hf Hf O O O O Hf Hf O O Hf O O Hf O O O O O Hf O O Hf O Hf O Hf O O O O Hf O O O Hf O O O O Hf C O Sr O Sr Sr O O O O O Sr O C O C O O O C", "tags": "01110100000101101000111101010101000000001111011110100011100101011101100111221122212122111222121122112212222111121121112212121211122222121122112111111111111111111111", "positions_angstrom": [[0.079, 10.281, 7.446], [6.009, 2.083, 13.936], [6.728, 5.733, 9.992], [1.244, 3.641, 9.603], [1.404, 2.57, 7.242], [6.511, 3.673, 8.772], [5.028, 10.358, 6.81], [2.867, 2.865, 5.132], [10.083, 4.404, 7.466], [9.795, 4.608, 5.854], [2.537, 8.238, 8.214], [7.571, 4.303, 9.924], [1.362, 2.436, 5.621], [9.14, 8.936, 11.325], [4.62, 0.416, 10.821], [9.0, 10.304, 5.287], [7.634, 7.069, 9.946], [5.268, 10.115, 8.39], [1.043, 3.939, 8.042], [8.203, 4.44, 5.503], [8.715, 9.068, 8.742], [5.579, 5.964, 11.112], [1.955, 10.34, 14.322], [0.796, 9.129, 9.865], [4.459, 1.349, 6.507], [0.666, 0.146, 12.079], [0.972, 0.906, 5.23], [4.679, 8.302, 10.212], [0.024, 10.211, 5.809], [2.169, 4.863, 11.707], [4.045, 9.175, 6.277], [4.847, 2.053, 10.93], [6.815, 3.069, 7.286], [0.403, 8.743, 5.287], [2.076, 5.134, 7.647], [9.358, 0.05, 8.498], [3.682, 5.298, 7.869], [0.218, 3.483, 5.094], [10.279, 6.094, 5.405], [7.656, 1.917, 5.168], [4.843, 7.349, 11.556], [1.574, 7.208, 14.427], [4.054, 7.83, 15.183], [3.37, 2.691, 10.82], [0.621, 7.326, 6.028], [3.592, 5.015, 9.509], [5.437, 2.315, 12.385], [5.328, 9.746, 9.936], [6.856, 9.643, 10.442], [2.228, 7.192, 5.817], [10.366, 9.974, 10.891], [4.264, 2.882, 5.978], [7.805, 0.562, 6.032], [8.265, 0.832, 7.577], [0.562, 0.322, 13.732], [5.689, 2.553, 9.62], [5.938, 5.242, 8.598], [6.435, 10.212, 6.028], [4.238, 3.925, 7.236], [1.87, 6.437, 11.526], [4.31, 6.599, 7.116], [1.315, 6.685, 10.017], [3.308, 7.849, 6.826], [2.618, 4.04, 10.391], [1.135, 7.861, 8.902], [9.737, 0.662, 9.929], [7.058, 3.302, 5.716], [8.052, 8.611, 10.132], [3.233, 7.214, 11.945], [5.545, 3.432, 5.099], [0.199, 7.421, 7.612], [9.481, 4.099, 12.962], [9.957, 6.724, 19.86], [8.284, 2.617, 16.566], [4.728, 3.621, 22.011], [0.846, 3.624, 23.485], [8.951, 9.436, 18.352], [5.884, 0.14, 16.575], [6.144, 5.376, 21.528], [3.614, 5.371, 21.723], [3.288, 0.12, 23.533], [5.606, 8.111, 12.715], [7.392, 1.87, 23.111], [1.667, 8.268, 19.69], [8.865, 5.371, 21.723], [7.393, 8.87, 23.111], [0.383, 3.016, 17.798], [2.262, 6.489, 19.178], [2.639, 4.202, 18.277], [8.537, 7.12, 23.535], [6.097, 3.624, 23.483], [6.141, 1.874, 21.526], [4.097, 5.317, 18.999], [2.143, 8.869, 23.112], [9.736, 3.901, 19.849], [0.384, 5.74, 17.071], [2.143, 5.37, 23.113], [4.73, 7.121, 22.012], [7.43, 10.174, 15.492], [5.151, 0.833, 14.61], [2.143, 1.87, 23.111], [0.847, 0.124, 23.484], [8.167, 5.24, 17.901], [9.98, 3.621, 22.011], [9.979, 7.123, 22.011], [0.846, 7.126, 23.487], [0.892, 1.875, 21.527], [0.394, 8.752, 18.413], [5.513, 2.0, 17.285], [9.266, 2.131, 18.551], [6.697, 3.998, 16.519], [3.615, 8.87, 21.723], [9.836, 9.87, 14.243], [8.857, 1.155, 15.274], [8.538, 0.12, 23.534], [4.79, 3.666, 19.912], [0.808, 4.828, 18.757], [7.419, 2.768, 19.083], [3.288, 7.118, 23.536], [3.614, 1.873, 21.722], [3.882, 5.497, 14.637], [8.864, 8.872, 21.723], [5.809, 8.83, 19.242], [3.289, 3.62, 23.536], [2.839, 9.759, 19.151], [9.978, 0.122, 22.01], [7.102, 10.366, 18.279], [5.667, 1.95, 19.328], [4.803, 7.148, 19.831], [4.728, 0.122, 22.01], [6.096, 0.125, 23.484], [0.894, 5.376, 21.528], [8.865, 1.872, 21.721], [6.096, 7.124, 23.486], [8.198, 5.882, 19.718], [0.893, 8.874, 21.527], [5.152, 0.087, 19.968], [2.469, 0.101, 17.118], [7.393, 5.37, 23.112], [6.143, 8.874, 21.528], [8.917, 8.094, 16.651], [5.3, 5.103, 17.485], [8.539, 3.62, 23.535], [9.114, 6.198, 16.377], [3.967, 6.656, 14.911], [5.048, 9.078, 17.404], [0.948, 8.949, 16.114], [9.897, 6.727, 14.331], [2.389, 2.535, 16.577], [3.909, 9.822, 13.274], [7.599, 5.389, 15.383], [3.278, 1.406, 18.696], [7.575, 1.759, 13.81], [10.622, 1.75, 14.348], [7.601, 7.796, 19.237], [7.874, 8.361, 14.0], [7.995, 5.811, 12.457], [0.548, 6.917, 13.816], [9.596, 0.407, 17.09], [8.733, 4.947, 12.735], [0.575, 6.826, 12.468], [9.545, 0.359, 19.709], [5.758, 3.369, 14.86], [2.862, 0.281, 18.323]]}, "run_times": ["melt and quench of 2 cells with the learned potential PET-MAD, 64 runs (164 atoms): 3,120 to 6,365 s each on 4 vCPUs (AMD EPYC, Intel Xeon).", "r²SCAN relaxation, 126 runs (164 atoms): 110 to 1,113 s each on 16 vCPUs (AMD EPYC, Intel Xeon).", "HSE06 single point, 4 runs (164 atoms): 417 to 576 s each on 16 vCPUs (AMD EPYC)."]}